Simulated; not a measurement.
{"material": "Two layers of BN, parallel, at +2% biaxial strain", "series": ["Two layers of BN, parallel: the biaxial strain changes"], "method": "Plane-wave PAW DFT in VASP, with static nuclei and a dipole correction, for a free-standing stack. It's relaxed in r²SCAN+rVV10 at 550 eV and 15×15 k-points, and again in each of rev-vdW-DF2, optB86b-vdW and LDA, on that method's own lattice. The lattice is the lone layer's, with the stated strain (positive is tensile). HSE06-D3(BJ) gives single points on the r²SCAN+rVV10 structures, at 450 eV and 12×12 k-points. Levels are generalised Kohn–Sham ones, on the mesh and the lines of symmetry, or for HSE06 on its mesh and at the main method's edges and valleys. Spin–orbit coupling is left out unless it's named, and starts with spin were tried in r²SCAN+rVV10. Each layer's type of structure is assumed, and it may never have been made in that form. The whole upper layer is shifted along the cell's long diagonal, and at each shift only its mean place in the plane is held. Each stacking keeps its symmetry, which in the hollows is threefold. Barriers and stresses are read from a Fourier series through those energies and slopes. Real bilayers switch by moving their walls, so the barrier gives no coercive field. The FFT grids are set by hand, so that compared runs share them, and VASP warns wherever one is under its accurate size.", "definitions": "In the eclipsed stacking the facing anions lie over each other, and the hollow ones are a third and two thirds of the cell's long diagonal from it. A stacking's letters are its planes' sites from the bottom, with capitals for the anions and a space between layers. Two layers are parallel if the sites run the same way from the first plane of each to its second. The binding energy is against the layers alone on the same lattice, per area of one interface, and a spacing is between the facing planes of atoms. The potential's step is the electrostatic potential in the vacuum above less that below, and so is positive where the dipole points up. An electron's vacuum level is that much higher below than above. The polarisation is the dipole per area, which is ε₀ times the step. The moved electrons are those that cross the middle of a gap as the layers are put together.", "known_errors": ["Against measurements, r²SCAN+rVV10's mean absolute error, as a share of their mean, is 16% for the steps of BN's and four dichalcogenides' parallel stacks of 2 to 6 layers (chiefly Wang et al., arXiv:2108.07659, and Cao et al., arXiv:2407.20303; 14 values, mostly too low; 18% in changes between like cases, with 13 of 16 the right way; mark met); 2.8% for a BN bilayer's steps up to 1.7 GPa (arXiv:2609.30491; 5 values, mostly too high; 13% in changes between like cases, with 10 of 10 the right way; mark met); 6% for the splittings at K between the layers of WSe₂ (2 values; 36% in changes between like cases, with 1 of 1 the right way; mark met); 7% for bilayers' shear modes (10 values, mostly too low; 29% in changes between like cases, with 4 of 4 the right way; mark met); 6% for their breathing modes (7 values, mostly too low; 48% in changes between like cases, with 5 of 5 the right way; mark met); 51% for a shear wall's width in WS₂ (Weston et al., arXiv:1911.12664, who don't define it; 1 value, too high; mark missed); 0.3% for hexagonal layers' lattice constants, against their bulk crystals' (11 values, mostly too high; 2.2% in changes between like cases, with 53 of 53 the right way; mark met); 1.6% for the distances between layers' middles, against their bulk crystals' (13 values, mostly too high; 3.4% in changes between like cases, with 67 of 67 the right way; mark met). The marks are our own, and were set beforehand.", "Barriers and binding energies weren't checked against measurements. In an early sample of these bilayers, the bridge's energy differs from the RPA's by 6% (40 cases, and 30% at worst) in r²SCAN+rVV10, and by 77% (40 cases, mostly above, and 124% at worst) in HSE06-D3(BJ). Neither the RPA nor HSE06-D3(BJ) has its own spacings, on which that energy depends steeply.", "The LDA has no long-range dispersion. Its binding energies in an early sample of bilayers differ from r²SCAN+rVV10's by 34% (144 cases, mostly below, and 50% at worst).", "In an early sample, Quantum ESPRESSO differs from VASP by 7% (47 cases, mostly below, and at worst −9.9 against +1.9 mV) in the step, and 11% (56 cases, mostly below, and 18% at worst) in the bridge's energy. Each such percentage is the sum of the differences' sizes over the sum of the values'. A later case can differ by more than the sample's worst.", "A Janus layer's own step differs between the codes through Quantum ESPRESSO's potentials, which were made for PBE. In one MoSSe layer its step is 11% under VASP's with PseudoDojo's and 5% over with SG15's, while harder potentials move VASP's by under 2%.", "Band edges and gaps weren't checked against measurements. These methods' gaps, HSE06's included, are usually under a free layer's quasiparticle gap."], "layers_from_the_bottom": [{"layer": "BN", "structure": "a flat honeycomb", "r²SCAN+rVV10": {"own_lattice_constant_A": 2.498, "strain_percent": 2.0, "size_of_its_own_step_V": 0.0}}], "symmetry": "The two hollow stackings are each other's mirror images, with the same energy and opposite dipoles. So only the first is listed, and the bridge and the eclipsed stacking have no vertical dipole.", "lattice_constant_A": {"r²SCAN+rVV10": 2.548, "rev-vdW-DF2": 2.559, "optB86b-vdW": 2.56, "LDA": 2.539}, "binding_energy_in_the_lower_hollow_meV_per_A2": {"r²SCAN+rVV10": 19.24, "LDA": 10.34}, "stackings": {"first hollow": {"sites": "Ab Bc", "spacing_A": {"r²SCAN+rVV10": 3.294, "rev-vdW-DF2": 3.285, "optB86b-vdW": 3.267, "LDA": 3.218}, "potential's_step_mV": {"r²SCAN+rVV10": 127.4, "rev-vdW-DF2": 147.5, "optB86b-vdW": 154.0, "LDA": 168.8, "HSE06-D3(BJ)": 121.0}, "upward_force_left_on_the_upper_layer_eV_per_A_per_cell": {"HSE06-D3(BJ)": 0.019}, "electrons_moved_up_1e12_per_cm2": {"r²SCAN+rVV10": [-3.29]}, "rise_of_the_mean_potential_at_the_atoms_between_the_layers_mV": {"r²SCAN+rVV10": 124.2, "rev-vdW-DF2": 143.0, "rev-vdW-DF2 with spin–orbit coupling": 143.0, "optB86b-vdW": 149.3, "LDA": 164.1, "HSE06": 117.9}, "shear_mode_of_rigid_layers_per_cm": {"r²SCAN+rVV10": 37.2, "rev-vdW-DF2": 35.8, "optB86b-vdW": 36.8, "LDA": 38.5}, "breathing_mode_of_rigid_layers_per_cm": {"r²SCAN+rVV10": 87.4, "rev-vdW-DF2": 85.5, "optB86b-vdW": 87.7, "LDA": 82.4}, "gap_eV": {"r²SCAN+rVV10": 4.981, "rev-vdW-DF2": 4.332, "rev-vdW-DF2 with spin–orbit coupling": 4.332, "optB86b-vdW": 4.34, "LDA": 4.209, "HSE06": 5.697}, "valence_and_conduction_edges_against_the_vacuum_above_eV": {"r²SCAN+rVV10": [-6.04, -1.059], "rev-vdW-DF2": [-5.964, -1.632], "rev-vdW-DF2 with spin–orbit coupling": [-5.964, -1.632], "optB86b-vdW": [-5.927, -1.588], "LDA": [-6.049, -1.84], "HSE06": [-6.578, -0.881]}, "their_places": {"r²SCAN+rVV10": ["K, with 100% and 0% on the layers from the bottom", "M, with 37% and 63% on the layers from the bottom"], "rev-vdW-DF2 with spin–orbit coupling": ["K, with 100% and 0% on the layers from the bottom", "M, with 35% and 65% on the layers from the bottom"], "HSE06": ["K, with 100% and 0% on the layers from the bottom", "M, with 38% and 62% on the layers from the bottom"]}}, "bridge": {"sites": "midway between the hollows", "energy_over_the_first_hollow_meV_per_cell": {"r²SCAN+rVV10": 4.93, "LDA": 5.14, "HSE06-D3(BJ)": 3.87}, "spacing_A": {"r²SCAN+rVV10": 3.337, "LDA": 3.271}, "upward_force_left_on_the_upper_layer_eV_per_A_per_cell": {"HSE06-D3(BJ)": 0.018}}, "eclipsed": {"sites": "Ab Ab", "energy_over_the_first_hollow_meV_per_cell": {"r²SCAN+rVV10": 30.37, "rev-vdW-DF2": 27.98, "optB86b-vdW": 29.72, "LDA": 28.68, "HSE06-D3(BJ)": 23.08}, "spacing_A": {"r²SCAN+rVV10": 3.601, "rev-vdW-DF2": 3.584, "optB86b-vdW": 3.566, "LDA": 3.602}, "upward_force_left_on_the_upper_layer_eV_per_A_per_cell": {"HSE06-D3(BJ)": 0.013}}}, "sliding_between_the_hollows": {"change_in_the_step_from_the_first_to_the_second_mV": {"r²SCAN+rVV10": -254.7, "rev-vdW-DF2": -295.0, "optB86b-vdW": -308.0, "LDA": -337.7, "HSE06-D3(BJ)": -242.0}, "half_the_change_in_polarisation_pC_per_m": {"r²SCAN+rVV10": 1.128, "rev-vdW-DF2": 1.306, "optB86b-vdW": 1.364, "LDA": 1.495, "HSE06-D3(BJ)": 1.071}, "methods_agree_on_that_change's_sign": "yes", "barrier_from_the_lower_hollow_meV_per_cell": {"r²SCAN+rVV10": 4.93, "LDA": 5.14}, "barrier_from_the_lower_hollow_meV_per_A2": {"r²SCAN+rVV10": 0.877, "LDA": 0.92}, "largest_shear_stress_out_of_the_lower_hollow_MPa": {"r²SCAN+rVV10": 297.0, "rev-vdW-DF2": 271.0, "optB86b-vdW": 287.0, "LDA": 314.0}}, "lone_wall_between_opposite_domains": {"model": "These are worked out from each method's sliding curve and the layer's stiffness, by the continuum Frenkel–Kontorova model of two flat sheets that share the strain, and not from a cell with a wall in it. A shear wall runs along the slip, and a tensile one across it. The width is the slip over its steepest gradient.", "layer's_C11_and_C12_N_per_m": {"r²SCAN+rVV10": [267.4, 42.7], "rev-vdW-DF2": [254.3, 42.2], "optB86b-vdW": [253.7, 42.3], "LDA": [262.9, 47.8]}, "shear_wall's_energy_eV_per_nm": {"r²SCAN+rVV10": 0.761, "rev-vdW-DF2": 0.711, "optB86b-vdW": 0.732, "LDA": 0.763}, "shear_wall's_width_nm": {"r²SCAN+rVV10": 6.58, "rev-vdW-DF2": 6.7, "optB86b-vdW": 6.5, "LDA": 6.26}, "tensile_wall's_energy_eV_per_nm": {"r²SCAN+rVV10": 1.174, "rev-vdW-DF2": 1.102, "optB86b-vdW": 1.133, "LDA": 1.192}, "tensile_wall's_width_nm": {"r²SCAN+rVV10": 10.15, "rev-vdW-DF2": 10.38, "optB86b-vdW": 10.08, "LDA": 9.79}}, "r²SCAN+rVV10_along_the_long_diagonal": {"shift_from_the_eclipsed_stacking_A": [0.0, 0.735, 1.471, 1.839, 2.206], "energy_meV_per_cell": [30.37, 16.82, 0.0, 2.72, 4.93], "spacing_A": [3.601, 3.451, 3.294, 3.318, 3.337], "potential's_step_mV": [0.0, 29.5, 127.4, 86.7, 0.0]}, "r²SCAN+rVV10_structure_in_the_first_hollow": {"cell_A": [[2.2065, -1.2739, 0.0], [2.2065, 1.2739, 0.0], [0.0, 0.0, 18.0]], "fractional_positions": {"N": "0.0000 0.0000 0.4084; 0.3333 0.3333 0.5915", "B": "0.3333 0.3333 0.4086; 0.6667 0.6667 0.5915"}}, "run_times": ["r²SCAN+rVV10 relaxation in VASP, 8 runs (2 to 4 atoms): 38 to 249 s each on 8 vCPUs (AMD EPYC, Intel Xeon).", "r²SCAN+rVV10 relaxation in VASP, 4 runs (4 atoms): 215 to 363 s each on 16 vCPUs (AMD EPYC, Intel Xeon).", "r²SCAN+rVV10 single point and bands in VASP (4 atoms): 81 s on 16 vCPUs (AMD EPYC).", "r²SCAN+rVV10 single points in VASP (4 atoms): 389 s on 8 vCPUs (AMD EPYC).", "rev-vdW-DF2 relaxation in VASP, 10 runs (2 to 4 atoms): 17 to 392 s each on 8 vCPUs (AMD EPYC, Intel Xeon).", "rev-vdW-DF2 single point and bands in VASP (4 atoms): 56 s on 8 vCPUs (AMD EPYC).", "rev-vdW-DF2 single point and bands with spin–orbit coupling in VASP (4 atoms): 166 s on 16 vCPUs (AMD EPYC).", "rev-vdW-DF2 single points in VASP (4 atoms): 150 s on 8 vCPUs (AMD EPYC).", "optB86b-vdW relaxation in VASP, 10 runs (2 to 4 atoms): 28 to 266 s each on 8 vCPUs (AMD EPYC, Intel Xeon).", "optB86b-vdW single point and bands in VASP (4 atoms): 70 s on 8 vCPUs (AMD EPYC).", "optB86b-vdW single points in VASP (4 atoms): 139 s on 8 vCPUs (AMD EPYC).", "LDA relaxation in VASP, 10 runs (2 to 4 atoms): 8 to 244 s each on 8 vCPUs (AMD EPYC, Intel Xeon).", "LDA single point and bands in VASP (4 atoms): 38 s on 8 vCPUs (AMD EPYC).", "LDA single points in VASP (4 atoms): 99 s on 8 vCPUs (AMD EPYC).", "HSE06-D3(BJ) single point in VASP, 3 runs (4 atoms): 130 to 218 s each on 32 vCPUs (AMD EPYC).", "r²SCAN+rVV10 single points with spin in VASP (4 atoms): 278 s on 8 vCPUs (AMD EPYC).", "r²SCAN+rVV10 single points of the layers, together and alone, in VASP (4 atoms): 126 s on 8 vCPUs (AMD EPYC)."]}